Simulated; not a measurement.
{"reaction": "[AsO₂(OH)₂]⁻ + H₂O₂ ⇌ [AsO₂(HO₂)(OH)]⁻ + H₂O", "what": "Exchange of hydroxide, oxide or water for H₂O₂, to give As(V) with 1 × peroxide, at a net charge of −1", "ligand": {"name": "peroxide", "as_a_neutral_molecule": "H₂O₂", "SMILES_without_its_movable_protons,_and_with_its_donors_numbered": "[O-:1][O-:2]"}, "about": "An equilibrium in water at 25 °C and infinite dilution, of the sort that decides what wet etches, cleans and polishes dissolve and keep in solution. A complex here has one central atom, and is given in its lowest form found, with whatever number of bound waters that has. Ions and ligands are crossed to fill series, so many of these species would really precipitate, polymerise or react further, or form too slowly to be seen, and none of that is considered.", "series": ["Exchange of hydroxide, oxide or water for H₂O₂, to give M(V) with 1 × peroxide, at a net charge of −1", "Exchange of hydroxide, oxide or water for L, with a charge of 0, to give As(V) with 1 × L, at a net charge of −1", "Exchange of hydroxide, oxide or water for H₂O₂, to give As(V) with n × peroxide, at a net charge of −1", "Exchange of hydroxide, oxide or water for H₂O₂, to give As(V) with 1 × peroxide, at a net charge of q"], "method": {"solvent": "There are two models of the water, both inside a continuum. The fuller one gives each solute 12 explicit outer waters, beyond any that are bound to its centre. The other has no outer waters. The continuum has no hydrogen bonds, and hydrates small or highly charged ions too weakly, so without outer waters a reaction that neutralises charge is often too favourable by many powers of ten.", "structures": "The learned potential OrbMol-v2, with a cheap continuum and corrections from DFT, searched the number of bound waters, the donors, the protons' places, the shape and the conformation. The lowest forms were then relaxed in B3LYP-D4 by PySCF, in C-PCM water with SMD's radii, with def2-SVP on H to F, def2-TZVP on heavier atoms (less the main groups' f functions), and diffuse functions on N, chalcogens and halogens. They were ranked by their free energy in ωB97M-V, the main method, less 8 kJ/mol for each bound water, which is our estimate of its gain from outer waters. The lowest was given outer waters, as were any close second and any likely form with one or two more bound waters, which may last only among outer ones. The lowest of those was then taken, by that method and the potential's vibrations, or by DFT's own where those were in doubt. It's used in every method. The model with no outer waters uses the form from which that cluster was begun, which needn't be its own lowest. Except under its clusters, a species is described below as it is with no outer waters.", "outer_waters": "The learned potential searched about 250 arrangements of the outer waters on that form, and B3LYP-D4 relaxed the whole of the likeliest cluster in which the solute keeps its protons and ligands. Its vibrations are from one-sided differences of DFT's forces, less the potential's estimate of their anharmonic error. A solute X has the chemical potential of X(H₂O)₁₂, less that of (H₂O)₁₂ at a twelfth of the liquid's concentration. One minimum so stands for the liquid's many arrangements. Bound waters may come off as it relaxes, which leaves more than 12 outer ones, and those further ones are subtracted at water's own chemical potential. The solute's conformation isn't searched again among the waters, so it may keep an inner hydrogen bond that they would really open. A free ligand, or an ion with only water's ligands, usually has the mean of two or three independent searches. Any CCSD(T) value with outer waters is ωB97M-V's, plus what CCSD(T) changes in the reaction without them, in which each proton is for this counted as H₃O⁺ less H₂O. There is none if a species has another form among the waters.", "free_energies": "All methods share the terms for nuclear motion: a rigid rotor with B3LYP-D4's unscaled harmonic vibrations, from differences of its forces, with Grimme's free-rotor entropy for modes under about 100 cm⁻¹. Small imaginary wavenumbers, which waters' nearly free turns often give, count as real. The terms include the spin's multiplicity and the symmetry number, which for a complex and its clusters is that of its donors on the nearest ideal polyhedron, halved if it's chiral and its ligand isn't. A linear complex has the whole molecule's, if that is larger. Other forms, conformers and orbital degeneracy aren't counted. Solutes are at 1 mol/L, and water is the pure liquid.", "energies": "Final energies are single points by PySCF, in the def2-TZVPD basis with density fitting, in SMD's continuum of water at 25 °C, with SMD18's radii for Br and I and at least 2 Å for each metal. Elements past Kr have def2's scalar-relativistic core potentials, and there is no other relativity, no spin–orbit coupling and no counterpoise correction. The second continuum is C-PCM, with 1.2 times the van der Waals radii (1.32 Å for H, and at least 2.4 Å for metals) and no surface tensions. The values in a vacuum are on the same structures. There most ions with two or more negative charges don't bind their last electrons, which only the basis holds in. CCSD(T) is a composite estimate of its basis limit in a vacuum, with ωB97M-V's solvation energy added: Hartree–Fock in quadruple zeta, MP2's correlation extrapolated from triple and quadruple zeta (both by PySCF), and Psi4's DLPNO-CCSD(T) less its local MP2 in triple zeta, with its normal cut-offs, but for a tight one on pairs and looser ones on triples. The bases are jun-cc-pV(n+d)Z for H, B to F and Al to Cl, cc-pwCVnZ for the d block, and aug-cc-pwCVnZ less its highest diffuse shell for the heavier p block, with core potentials from Cu on. The d block's outer cores and the heavier p block's d shells are correlated, and other cores are frozen. On 14 small reactions of ours, the local approximation was 0.014 eV (0.6% of their mean size) from canonical CCSD(T) on average, and at most 0.04 eV (3%), and bound every complex a little too weakly.", "water": "With outer waters, a water molecule's chemical potential is the step from (H₂O)₁₂ to (H₂O)₁₃, by the means of about 16 searches of each. Without them, it's that of one molecule in the continuum, at 55.34 mol/L.", "properties": "Charges, spins and Wiberg's bond orders are of ωB97M-V's orbitals in SMD, in intrinsic atomic orbitals that are built on the free atoms' Hartree–Fock orbitals. The frontier levels are that calculation's too, where the lowest empty one is often a diffuse state, and the dipole is about the centre of mass.", "tests": "Of 464 species that were searched again with twice the starts, 13 came out over 14 kJ/mol lower with outer waters, which is 2.5 powers of ten in a constant, and 13 as much higher. The largest fall was 25 kJ/mol. Of 925 searches of outer waters on ions that had several, 1 ended over 25 kJ/mol above their middle one, or the lower of two. Such a stray is left out, but wouldn't be noticed in a complex with a ligand, which nearly always has only one. In 189 reactions with no outer waters, ωB97M-V/def2-QZVPPD was 2.9 kJ/mol from the main method on average (4.2% of their free energies' mean size). In 189 reactions with no outer waters, ωB97M-V by Psi4 was 0.9 kJ/mol from the main method on average (1.3% of their free energies' mean size).", "runs": "The runs below include those on rival forms, whose warnings needn't apply to the forms that are used."}, "results": [{"model": "with 12 outer waters", "equation": "[AsO₂(OH)₂]⁻ + H₂O₂ ⇌ [AsO₂(HO₂)(OH)]⁻ + H₂O", "known_error": "We found too few measured constants of this sort to check it. As a rough guide, this is the check of our binding constants. Against 553 binding constants that were measured, or follow from measured constants, ωB97M-V's values with 12 outer waters were 2.5 powers of ten off on average (50% of their mean size), with a mean error of +1.8.", "scatter": "Independent searches of one solute's outer waters scatter by about 6 kJ/mol, which here is a standard deviation of about 1.3 in the value.", "log₁₀ K of exchange": {"ωB97M-V": -2.9, "PBE0-D3(BJ)": -3.0, "r²SCAN-D4": -2.9, "CCSD(T)": -2.5}, "agreement": "The 4 methods agree in sign, and span 0.5, or 17% of ωB97M-V's value. They share the structures and the model of the water, whose errors aren't in that spread."}, {"model": "with no outer waters", "equation": "[AsO₂(OH)₂]⁻ + H₂O₂ ⇌ [AsO₂(HO₂)(OH)]⁻ + H₂O", "known_error": "We found too few measured constants of this sort to check it. As a rough guide, this is the check of our binding constants. Against 553 binding constants that were measured, or follow from measured constants, ωB97M-V's values with no outer waters were 9.3 powers of ten off on average (185% of their mean size), with a mean error of +9.3.", "log₁₀ K of exchange": {"ωB97M-V": -2.1, "PBE0-D3(BJ)": -2.0, "r²SCAN-D4": -1.0, "LC-ωPBE-D3(BJ)": -2.5, "CCSD(T)": -1.7}, "agreement": "The 5 methods agree in sign, and span 1.5, or 71% of ωB97M-V's value. They share the structures and the model of the water, whose errors aren't in that spread.", "in_another_continuum": {"ωB97M-V in C-PCM": -1.5}}], "free_energy's_parts_kJ_per_mol": {"ωB97M-V energy in a vacuum": -11.9, "ωB97M-V SMD solvation": 15.7, "B3LYP-D4 nuclear motion, with spin and symmetry": 8.1, "total with no outer waters": 11.9, "ωB97M-V change to the model with outer waters": 4.9, "total with 12 outer waters": 16.8}, "species": [{"species": "[AsO₂(OH)₂]⁻", "spin": "singlet", "coordination_number": 4, "shape": "tetrahedral", "bonds_to_the_centre": [{"donor": "O", "B3LYP-D4_lengths_Å": [1.654, 1.66], "ωB97M-V_bond_orders": [1.12, 1.11]}, {"donor": "OH", "B3LYP-D4_lengths_Å": [1.787, 1.787], "ωB97M-V_bond_orders": [0.69, 0.69]}], "ωB97M-V_charges_e": {"As": 2.11, "OH, on average": -0.45, "O, on average": -1.1}, "most_positive_proton": {"on": "O", "ωB97M-V_charge_e": 0.419, "B3LYP-D4_bond_length_Å": 0.973}, "ωB97M-V_levels_eV": {"highest filled": -10.244, "lowest empty": 0.754}, "ωB97M-V_dipole_D": 7.17, "ωB97M-V_SMD_solvation_energy_kJ_per_mol": -327.8, "CCSD_T1_diagnostic": 0.016, "B3LYP-D4_zero_point_energy_kJ_per_mol": 85.8, "symmetry_number": 2, "searched": {"relaxations by the learned potential": 264, "constitutions ranked by DFT": 10, "forms that DFT began to relax": 4}, "its_clusters_with_outer_waters": [{"hydrogen_bonds_given_to_the_outer_waters": 2, "hydrogen_bonds_taken_from_them": 6, "ωB97M-V_charge_on_them_e": -0.26, "B3LYP-D4_bonds_to_the_centre_Å": {"O": [1.666, 1.681], "OH": [1.752, 1.754]}, "ωB97M-V_chemical_potential_less_that_with_no_outer_waters_kJ_per_mol": -14.2}, {"hydrogen_bonds_given_to_the_outer_waters": 2, "hydrogen_bonds_taken_from_them": 8, "ωB97M-V_charge_on_them_e": -0.33, "B3LYP-D4_bonds_to_the_centre_Å": {"O": [1.673, 1.679], "OH": [1.744, 1.756]}, "ωB97M-V_chemical_potential_less_that_with_no_outer_waters_kJ_per_mol": -25.2}, {"hydrogen_bonds_given_to_the_outer_waters": 2, "hydrogen_bonds_taken_from_them": 7, "ωB97M-V_charge_on_them_e": -0.28, "B3LYP-D4_bonds_to_the_centre_Å": {"O": [1.665, 1.678], "OH": [1.757, 1.757]}, "ωB97M-V_chemical_potential_less_that_with_no_outer_waters_kJ_per_mol": -21.3}]}, {"species": "H₂O₂", "spin": "singlet", "the_ligands'_movable_protons_are_on": {"O": 2}, "most_positive_proton": {"on": "O", "ωB97M-V_charge_e": 0.427, "B3LYP-D4_bond_length_Å": 0.975}, "ωB97M-V_most_negative_donor's_charge_e": -0.43, "ωB97M-V_levels_eV": {"highest filled": -11.226, "lowest empty": 1.436}, "ωB97M-V_dipole_D": 2.77, "ωB97M-V_SMD_solvation_energy_kJ_per_mol": -37.8, "CCSD_T1_diagnostic": 0.012, "B3LYP-D4_zero_point_energy_kJ_per_mol": 68.7, "symmetry_number": 2, "searched": {"relaxations by the learned potential": 88, "constitutions ranked by DFT": 1, "forms that DFT began to relax": 1}, "its_clusters_with_outer_waters": [{"hydrogen_bonds_given_to_the_outer_waters": 2, "hydrogen_bonds_taken_from_them": 3, "ωB97M-V_charge_on_them_e": 0.06, "ωB97M-V_chemical_potential_less_that_with_no_outer_waters_kJ_per_mol": 17.4}, {"hydrogen_bonds_given_to_the_outer_waters": 2, "hydrogen_bonds_taken_from_them": 3, "ωB97M-V_charge_on_them_e": 0.05, "ωB97M-V_chemical_potential_less_that_with_no_outer_waters_kJ_per_mol": 14.0}, {"hydrogen_bonds_given_to_the_outer_waters": 2, "hydrogen_bonds_taken_from_them": 3, "ωB97M-V_charge_on_them_e": 0.04, "ωB97M-V_chemical_potential_less_that_with_no_outer_waters_kJ_per_mol": 11.1}]}, {"species": "[AsO₂(HO₂)(OH)]⁻", "spin": "singlet", "coordination_number": 4, "shape": "tetrahedral", "bonds_to_the_centre": [{"donor": "O of HO₂", "B3LYP-D4_lengths_Å": [1.837], "ωB97M-V_bond_orders": [0.6]}, {"donor": "O", "B3LYP-D4_lengths_Å": [1.651, 1.654], "ωB97M-V_bond_orders": [1.13, 1.14]}, {"donor": "OH", "B3LYP-D4_lengths_Å": [1.779], "ωB97M-V_bond_orders": [0.7]}], "ωB97M-V_charges_e": {"As": 2.11, "HO₂": -0.51, "O, on average": -1.08, "OH": -0.44}, "the_ligands'_movable_protons_are_on": {"O": 1}, "most_positive_proton": {"on": "O", "ωB97M-V_charge_e": 0.426, "B3LYP-D4_bond_length_Å": 0.976}, "ωB97M-V_levels_eV": {"highest filled": -10.378, "lowest empty": 0.77}, "ωB97M-V_dipole_D": 7.51, "ωB97M-V_SMD_solvation_energy_kJ_per_mol": -319.0, "CCSD_T1_diagnostic": 0.0164, "B3LYP-D4_zero_point_energy_kJ_per_mol": 94.4, "symmetry_number": 1, "searched": {"relaxations by the learned potential": 396, "constitutions ranked by DFT": 47, "forms that DFT began to relax": 11}, "other_forms": [{"form": "[As(HO₂)(OH)₅]⁻", "spin": "singlet", "shape": "octahedral", "donors": {"O of HO₂": 1, "OH": 5}, "the_ligands'_movable_protons_are_on": {"O": 1}, "free_energy_above_it_with_no_outer_waters_kJ_per_mol": {"ωB97M-V": 28.3, "PBE0-D3(BJ)": 33.8, "r²SCAN-D4": 19.7, "LC-ωPBE-D3(BJ)": 33.8}}, {"form": "[AsO(HO₂)(OH)₃]⁻", "spin": "singlet", "shape": "trigonal bipyramidal", "donors": {"O of HO₂": 1, "OH": 3, "O": 1}, "the_ligands'_movable_protons_are_on": {"O": 1}, "free_energy_above_it_with_no_outer_waters_kJ_per_mol": {"ωB97M-V": 27.0, "PBE0-D3(BJ)": 28.6, "r²SCAN-D4": 22.5, "LC-ωPBE-D3(BJ)": 29.1}}], "B3LYP-D4_harmonic_wavenumbers_cm⁻¹": "79 144 177 223 259 266 286 303 334 588 645 853 904 933 991 1358 3699 3741", "B3LYP-D4_atoms_Å": "As 0.000 0.000 0.000; O 1.357 -1.232 -0.125; O 1.061 -2.395 0.678; O -0.341 0.287 1.593; O -1.337 -0.892 -0.764; O 0.493 1.169 -1.057; H 0.607 -2.979 0.042; H -1.847 -1.369 -0.085", "forms_compared_with_outer_waters": {"about": "Each is from its own search, and as DFT left it. Their free energies are by ωB97M-V and the learned potential's vibrations, and are unsure by about 10 kJ/mol. ", "forms": [{"form": "[AsO₂(HO₂)(OH)]⁻", "spin": "singlet", "shape": "tetrahedral", "donors": {"O of HO₂": 1, "O": 2, "OH": 1}, "the_ligands'_movable_protons_are_on": {"O": 1}, "free_energy_kJ_per_mol": 0}, {"form": "[As(HO₂)(OH)₅]⁻", "spin": "singlet", "shape": "octahedral", "donors": {"O of HO₂": 1, "OH": 5}, "the_ligands'_movable_protons_are_on": {"O": 1}, "free_energy_kJ_per_mol": 25}]}, "its_clusters_with_outer_waters": [{"hydrogen_bonds_given_to_the_outer_waters": 2, "hydrogen_bonds_taken_from_them": 6, "ωB97M-V_charge_on_them_e": -0.17, "B3LYP-D4_bonds_to_the_centre_Å": {"O of HO₂": [1.822], "O": [1.663, 1.664], "OH": [1.748]}, "ωB97M-V_chemical_potential_less_that_with_no_outer_waters_kJ_per_mol": -10.2}], "the_first_cluster's_B3LYP-D4_atoms_Å": "As 0.000 0.000 0.000; O 1.323 -1.199 0.363; O 0.765 -2.453 0.799; O -0.750 0.440 1.419; O -1.095 -0.866 -1.052; O 0.795 1.149 -0.900; H 0.842 -3.018 -0.033; H -1.680 -1.549 -0.560; O -0.441 -0.162 -5.145; H 0.288 0.020 -5.756; H -0.422 0.585 -4.494; O 4.379 -1.653 -1.291; H 5.211 -1.452 -1.745; H 3.685 -1.131 -1.778; O 1.001 -3.930 -1.374; H 1.973 -4.130 -1.424; H 0.801 -3.361 -2.149; O -2.588 -2.598 0.159; H -2.476 -2.336 1.107; H -2.146 -3.476 0.062; O 0.269 -1.963 -3.186; H -0.268 -1.565 -2.464; H 0.009 -1.456 -3.992; O 2.459 -0.286 -2.621; H 1.962 0.293 -1.996; H 1.780 -0.951 -2.877; O 0.191 -2.922 3.486; H 0.516 -2.822 2.566; H 0.132 -3.879 3.628; O -0.488 1.802 -3.230; H -0.100 2.648 -3.500; H -0.024 1.564 -2.386; O -2.138 -1.555 2.661; H -1.655 -0.798 2.242; H -1.419 -2.090 3.061; O 3.686 -4.281 -1.461; H 3.987 -3.338 -1.384; H 4.014 -4.717 -0.660; O -1.316 -5.019 -0.300; H -0.451 -4.752 -0.686; H -1.090 -5.498 0.511; O -0.442 3.034 2.204; H -0.969 3.111 3.013; H -0.552 2.091 1.923"}], "run_times": ["a search by a learned potential (OrbMol-v2, with a cheap continuum), with single points by B3LYP-D4 in C-PCM water in PySCF, 4 runs (3 to 14 atoms): 18 to 121 s each on 8 vCPUs (AMD EPYC, Intel Xeon).", "relaxation of the likeliest forms by B3LYP-D4 in C-PCM water, in PySCF, 4 runs (11 to 14 atoms): 31 to 234 s each on 8 vCPUs (AMD EPYC, Intel Xeon).", "a search by a learned potential (OrbMol-v2, with a cheap continuum), with single points and forces by B3LYP-D4 in C-PCM water in PySCF, 3 runs (13 to 14 atoms): 88 to 232 s each on 8 vCPUs (AMD EPYC, Intel Xeon).", "relaxation of the likeliest forms by B3LYP-D4 in C-PCM water, in PySCF, 2 runs (3 to 4 atoms): 17 to 22 s each on 4 vCPUs (AMD EPYC).", "vibrations by B3LYP-D4 in C-PCM water, in PySCF, 5 runs (3 to 11 atoms): 5 to 239 s each on 4 vCPUs (AMD EPYC).", "def2-TZVPD single points in PySCF, in four functionals in SMD water, and in ωB97M-V also in C-PCM and a vacuum, 8 runs (3 to 14 atoms): 11 to 246 s each on 4 vCPUs (AMD EPYC).", "a search for forms with more bound waters by a learned potential (OrbMol-v2, with a cheap continuum), with single points by B3LYP-D4 in C-PCM water in PySCF (13 atoms): 39 s on 8 vCPUs (AMD EPYC).", "a search of outer waters by a learned potential (OrbMol-v2, with a cheap continuum), 8 runs (40 to 50 atoms): 589 to 1,063 s each on 32 vCPUs (AMD EPYC).", "relaxation with outer waters by B3LYP-D4 in C-PCM water, in PySCF, 8 runs (40 to 50 atoms): 251 to 1,207 s each on 16 vCPUs (AMD EPYC, Intel Xeon).", "vibrations with outer waters by B3LYP-D4 in C-PCM water, in PySCF, 7 runs (40 to 44 atoms): 796 to 1,950 s each on 32 vCPUs (AMD EPYC).", "def2-TZVPD single points in PySCF, in three functionals in SMD water, 5 runs (43 to 50 atoms): 516 to 972 s each on 16 vCPUs (AMD EPYC, Intel Xeon).", "def2-TZVPD single points in PySCF, in three functionals in SMD water, 3 runs (40 atoms): 822 to 1,223 s each on 8 vCPUs (AMD EPYC).", "vibrations by B3LYP-D4 in C-PCM water, in PySCF (14 atoms): 175 s on 16 vCPUs (AMD EPYC)."]}